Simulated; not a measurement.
{"formula": "BiFeSbO6", "space_group": "P-3", "property": "electric field gradients and quadrupole couplings", "method": {"name": "r²SCAN+U (U = 2.5 eV on Fe)", "program": "dft", "known_error": "In our tests on 74 crystals, none a known magnet or with a U, 83 quadrupole couplings lay typically 10% from the measured ones, but small ones can be far off, and in four salts with nearly degenerate d orbitals Fe's Mössbauer splittings were mostly 1.6 to 3 times too large."}, "notes": ["The gradients are for atoms at rest. Vzz is the tensor's principal value of largest size. A coupling is the size of eQVzz/h, for the isotope's tabulated quadrupole moment Q (Stone, IAEA, INDC(NDS)-0833, 2021, and for Bi arXiv:2503.19488). A site's number counts its element's sites in the structure's order. The gradients are calculated with harder PAW data than usual, which can change the gradients at elements other than Bi by about a tenth.", "Spin–orbit coupling is left out, which can move the gradients at and beside Bi and Sb. In our tests it moved some heavy elements' by next to nothing, and Bi's in Bi₂Se₃ by over half.", "The gradients are those of the magnetic state, whose order, uneven filling of the orbitals or slight distortion can give a site a gradient or an asymmetry that the structure's symmetry forbids. Where it makes a site's atoms differ, the largest is given. An NQR line leaves out the hyperfine field of that order, which would split it.", "The remaining notes are on the crystal's structure and ground state.", "In our tests on oxides, the gap in r²SCAN with a U missed measured ones by 0.5 eV on average, and was about as often too wide as too narrow.", "r²SCAN+U can choose the wrong magnetic order, or give one to a crystal that really has none."], "caution": "Some of these results are doubtful; see the notes after them.", "values": {"sites": {"Bi1": {"Vzz_1e21_V_per_m2": -0.63, "asymmetry": 0.0, "Vzz_axis": "along c", "isotope": "209Bi", "quadrupole_coupling_size_MHz": 6.47, "highest_NQR_line_MHz": 1.08}, "Bi2": {"Vzz_1e21_V_per_m2": -8.34, "asymmetry": 0.0, "Vzz_axis": "along c", "isotope": "209Bi", "quadrupole_coupling_size_MHz": 85.1, "highest_NQR_line_MHz": 14.2}, "Fe": {"Vzz_1e21_V_per_m2": 3.5, "asymmetry": 0.0}, "Sb": {"Vzz_1e21_V_per_m2": 5.23, "asymmetry": 0.0, "isotope": "121Sb", "quadrupole_coupling_size_MHz": 68.7, "highest_NQR_line_MHz": 20.6}, "O1": {"Vzz_1e21_V_per_m2": -8.28, "asymmetry": 0.83, "isotope": "17O", "quadrupole_coupling_size_MHz": 5.12, "highest_NQR_line_MHz": 1.39}, "O2": {"Vzz_1e21_V_per_m2": -11.8, "asymmetry": 0.89, "isotope": "17O", "quadrupole_coupling_size_MHz": 7.31, "highest_NQR_line_MHz": 1.97}}}, "structure": {"cell": {"a": 5.235, "c": 9.468}, "sites": [["Bi", "1a", 0, 0, 0], ["Bi", "1b", 0, 0, 0.5], ["Fe", "2d", "1/3", "2/3", 0.2473], ["Sb", "2d", "1/3", "2/3", 0.7577], ["O", "6g", 0.0029, 0.3696, 0.6465], ["O", "6g", 0.0058, 0.6591, 0.8735]], "relaxed_in": "r²SCAN+U (U = 2.5 eV on Fe)", "starting_structure": "a calculated one from the Alexandria database"}, "ground_state": {"method": "r²SCAN+U", "program": "dft", "energy_above_hull_meV_per_atom": 55, "magnetic_order": "antiferromagnetic"}, "notes_on_the_results": {"notes": ["By Löwdin's projections, Bi1's p orbital along the axis of Vzz holds 0.55 electrons, and the two across it 0.53 each on average; Bi2's p orbital along the axis of Vzz holds 0.50 electrons, and the two across it 0.47 each on average. These counts move charge from anions to cations, so they compare only between sites with like neighbours, and to about 0.03 electron. In our tests an imbalance of under 0.2 electron followed the gradient poorly.", "Where the asymmetry is near 1, Vzz's sign and axis say little.", "The remaining notes are on the crystal's structure and ground state.", "The crystal's relaxation began in space group P-31c with 18 atoms in the primitive cell, and didn't keep that symmetry.", "Against the structure on which the magnetic orders were first compared, the lowest one's relaxation shifts atoms by up to 0.13 Å."]}, "run_times": {"this_property": ["r²SCAN+U single point with electric field gradients (36 atoms, 300 k-points, spin-polarised, 800 eV cutoff): 8.3 min on 16 vCPUs (AMD EPYC).", "r²SCAN+U single point (36 atoms, 300 k-points, spin-polarised): 3.0 min on 16 vCPUs (AMD EPYC).", "Together these used 3.0 vCPU-hours."]}}